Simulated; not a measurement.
{"formula": "C8H4F3NO3", "space_group": "Pnma", "property": "band gap", "method": {"name": "HSE06, without phonons or spin–orbit coupling, but for the values that name the coupling", "program": "dft", "known_error": ""}, "values": {"band_gap_eV": 3.79, "gap_type": "direct", "valence_top_at": "Γ", "conduction_bottom_at": "Γ", "least_direct_gap_eV": 3.79, "band_gap_with_spin_orbit_eV": 3.79}, "structure": {"cell": {"a": 11.693, "b": 6.349, "c": 10.602}, "sites": [["C", "4c", 0.0139, 0.25, 0.0971], ["C", "4c", 0.0435, 0.25, 0.9704], ["C", "4c", 0.3126, 0.25, 0.4579], ["C", "4c", 0.345, 0.25, 0.5832], ["C", "4c", 0.3626, 0.25, 0.2335], ["C", "4c", 0.3986, 0.25, 0.3665], ["C", "4c", 0.4564, 0.25, 0.1295], ["C", "4c", 0.459, 0.25, 0.6214], ["H", "4c", 0.0812, 0.25, 0.1668], ["H", "4c", 0.1327, 0.25, 0.9425], ["H", "4c", 0.2234, 0.25, 0.431], ["H", "4c", 0.4802, 0.25, 0.7207], ["O", "4c", 0.1554, 0.25, 0.6456], ["O", "4c", 0.2637, 0.25, 0.1996], ["O", "4c", 0.2857, 0.25, 0.7907], ["N", "4c", 0.2556, 0.25, 0.6802], ["F", "4c", 0.4089, 0.25, 0.0163], ["F", "8d", 0.0241, 0.0794, 0.3605]], "relaxed_in": "r²SCAN+rVV10", "starting_structure": "a measured one from the Crystallography Open Database"}, "ground_state": {"method": "r²SCAN+rVV10", "program": "dft", "energy_above_hull_meV_per_atom": 431, "band_gap_eV": 3.03, "magnetic_order": "none"}, "notes_on_the_results": {"notes": ["Spin–orbit coupling doesn't change the gap in r²SCAN on this structure, and so is taken not to change HSE06's.", "The remaining notes are on the crystal's structure and ground state.", "Its volume ends 8% smaller than in the measured structure from which it began. The calculation leaves out thermal and zero-point expansion."]}, "run_times": {"this_property": ["HSE06 single point with band energies (76 atoms, 12 k-points, bands at 6 k-points): 56 s on 32 vCPUs (Intel Xeon).", "r²SCAN single point, 2 runs (76 atoms): 8 s (54 k-points) and 9 s (12 k-points) on 16 vCPUs.", "r²SCAN single point with band energies, 2 runs (76 atoms, 12 k-points): 11 s (bands at 4 k-points) and 43 s (bands at 47 k-points) on 16 vCPUs (Intel Xeon).", "r²SCAN+SOC single point with band energies (76 atoms, 12 k-points, with a search for the band edges over many further k-points): 44 s on 16 vCPUs (Intel Xeon).", "Together these used 61 vCPU-minutes.", "Of these, the runs added for a study of the band edges with spin–orbit coupling (methods run: r²SCAN, r²SCAN+SOC) used 31 vCPU-minutes.", "A calculation may also rest on runs that weren't added for it."]}}